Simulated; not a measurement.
{"fragment": "HCl", "formula": "HCl", "covered_by": "SiCl*, 6 in the cell, or 5.4 a nm²", "face": "CoSi₂(111)", "about": "Part of a network of reactions for the thermal atomic layer deposition of CoSi2 on itself. The slab was cut from the crystal at rev-vdW-DF2's lattice (a = 5.349 Å), and is 10.7 Å thick, with its lowest 50% of atoms held and Si outermost. In rev-vdW-DF2 it had the lowest surface energy of 18 endings of 9 low-index faces that aren't polar, each in its smallest cell, at chemical potentials midway between those of the film's equilibria with its two neighbouring solids. In rev-vdW-DF2's tests of this slab with Cl, CO and an adatom, a finer k-mesh than the energies' moved an energy of adsorption by up to 0.02 eV (1.6%), a wider cell (where the site was the same) by 0.01 eV (1.2%), and more held layers by 0.09 eV (7.5%), where the percentages are of those energies' mean size.", "method": "Plane-wave PAW DFT in our DFT code. rev-vdW-DF2 made the structures and vibrations, from starts that learned potentials proposed, and r²SCAN+rVV10, optB88-vdW and RPBE are single points on those structures. optB88-vdW is close kin to rev-vdW-DF2, so their agreement shows little. RPBE has no dispersion, so it binds large fragments too weakly, to the slab and to each other. A star marks what is adsorbed. Energies are electronic, with no zero-point energy unless they say so. PET-MAD ran with D3 dispersion. The slab is Co36Si72, with its lowest 54 atoms held, in a cell of 1.12 nm² by 27.5 Å, with a dipole correction. Its k-mesh is 2×2 shifted for structures and 3×3 shifted for energies, which are extrapolated from a Gaussian smearing of 0.2 eV. Each energy had a search for lower electronic states. rev-vdW-DF2's also tested for a magnet, and the other methods have spin only where it found one. In a bond or a structure the slab's atoms are marked (s) and the layer's (l), and z is from the slab's highest atom under the layer alone. Atoms count as bonded within 1.22 times the sum of their covalent radii plus 0.1 Å, and hollows of different stacking aren't told apart. Wavenumbers are with the slab held still, so by the reduced mass the stretch of a bond to one of its atoms is too low, by up to about half where that atom is much the lighter. The layer is held still too, so the stretch of a heavy atom's bond to one of its light atoms can be several times too low. The layer's copies are spectators, and whatever the equation names is added to them. Every structure has that same count, which stay whole on the slab but are arranged anew, and its energy is taken against the layer alone, as its own search arranged it, which needn't be the lowest way. What is added can squeeze the spectators into the rest of a small cell, which can cost more than on a wide face at this coverage. Only a metal atom that is added, bare or in a complex, may bond to spectators, and not if one of its ligands is their like. Any other bond to one counts as another species, and so as another step. Whether such a layer would form, or last at a process's temperature, isn't tested here.", "the_layer_alone_in_rev-vdW-DF2": {"copies_by_their_bonds": {"Si to 1 Co and 2 Si": 6}, "contacts_of_bonding_length_between_copies": {"Si–Si": 6}}, "known_errors": ["Against 9 binding energies of H, O and small molecules on Ru, Rh and Ir, derived from measurements, the mean absolute error was 0.33 eV (29% of the mean size) in rev-vdW-DF2, 0.49 (43%) in r²SCAN+rVV10, 0.33 (29%) in optB88-vdW and 0.29 (25%) in RPBE. In rev-vdW-DF2, all of them were too strong. RPBE's error is mostly that of NH₃ and two alkanes, which it binds too weakly or not at all. In rev-vdW-DF2, 7 differences between them of over 0.2 eV (0.61 on average) were 25% off, and 100% had the right sign. So rev-vdW-DF2 missed our pass mark (0.2 eV and 25%, with differences under 50% off and 85% right in sign). Trends between faces are barely tested. No measured case had a halogen, a precursor or a large ligand, or was on Mo or a compound.", "That check is of clean faces. Among spectators only two values were checked, water's binding among O on Ru and CO's barrier to burning among O on Rh (with 0.44 of a layer, against the measured 0.5), and the mean absolute error was 0.18 eV (20% of the mean size) in rev-vdW-DF2, 0.33 (37%) in r²SCAN+rVV10, 0.18 (21%) in optB88-vdW and 0.27 (30%) in RPBE. These are too few for a pass.", "A lower arrangement may exist. A fragment that is no step's reactant has seldom had such a start.", "Of 161 random states and tops on covered faces, a search twice as long from another seed found one lower by over 0.1 eV for 29 (18%), by 1.12 eV at most, and only a higher one for 25. It found one for 1 of the 2 that had none.", "In 14 random cases with no spin in the narrower cells, VASP's r²SCAN+rVV10 gave the saddles' heights over their two ends within 0.008 eV of this program's on average (1.0% of their mean size), and 0.04 eV at worst."], "search": "The learned potential PET-MAD relaxed 65 starts, and then 32 changes to the lowest. Some were set aside, as it broke up (4 starts); it bonded to a spectator (1 start). Another learned potential relaxed the lowest again. DFT relaxed 4 of the proposed structures.", "reaction": "HCl(g) → HCl*", "its_energy_eV": {"covered": {"rev-vdW-DF2": -0.31, "r²SCAN+rVV10": -0.33, "optB88-vdW": -0.36, "RPBE": 0.11, "range": "0.47 eV, 169% of their mean size (0.05 eV without RPBE)", "signs": "differ, but only by RPBE's"}, "clean": {"rev-vdW-DF2": -0.22, "r²SCAN+rVV10": -0.22, "optB88-vdW": -0.25, "RPBE": 0.0}}, "rise_from_the_clean_face_eV": {"rev-vdW-DF2": -0.09, "r²SCAN+rVV10": -0.12, "optB88-vdW": -0.11, "RPBE": 0.11, "range": "0.23 eV, 214% of their mean size (0.03 eV without RPBE)", "signs": "differ, but only by RPBE's"}, "in_rev-vdW-DF2": {"bonded": "it lies clear of the slab", "bonded_on_the_clean_face": "no bond to the slab", "bonds_to_the_slab_Å": "none, and the nearest contact is 2.64 Å", "own_bonds_Å": {"Cl1–H2": 1.32}, "bader_charge_e": -0.08, "bader_charges_e": {"Cl1": -0.34, "H2": 0.26}, "work_function_eV": {"the_layer_alone": 4.97, "with_it": 5.12}, "wavenumbers_cm-1": "27 64 68 299 305 2442", "to_the_nearest_spectators_Å": ["Cl1–Cl(l) 3.69", "Cl1–Cl(l) 3.70", "Cl1–Cl(l) 4.08"], "structure_Å": "Cl1 0.00 0.00 3.26; H2 -0.08 -0.05 1.94; Cl(l) -2.05 3.07 3.35; Cl(l) 1.63 -3.32 3.35; Cl(l) -4.08 -0.03 3.35"}, "run_times": ["a search for a fragment's layers with the learned potential PET-MAD (144 atoms): 2,757 s on 16 vCPUs (AMD EPYC).", "anneals by molecular dynamics, and relaxations with a learned potential, and not DFT (120 atoms): 123 s on one shared H100.", "relaxations with a learned potential, and not DFT, 2 runs (120 to 122 atoms): 1 s each on one shared H100.", "rev-vdW-DF2 relaxation of a slab in our DFT code, 7 runs (120 to 122 atoms): 65 to 243 s each on 16 vCPUs (AMD EPYC, Intel Xeon).", "rev-vdW-DF2 single point on a slab in our DFT code, with a search for lower electronic states, 3 runs (120 to 122 atoms): 75 to 502 s each on 16 vCPUs (AMD EPYC, Intel Xeon).", "a search for a fragment's poses with the learned potential PET-MAD (110 atoms): 267 s on 16 vCPUs (AMD EPYC).", "a search for a fragment's poses among spectators with the learned potential PET-MAD (122 atoms): 580 s on 16 vCPUs (AMD EPYC).", "r²SCAN+rVV10 single point on a slab in our DFT code, with a search for lower electronic states, 2 runs (120 to 122 atoms): 157 to 558 s each on 16 vCPUs (AMD EPYC, Intel Xeon).", "optB88-vdW single point on a slab in our DFT code, with a search for lower electronic states, 2 runs (120 to 122 atoms): 83 to 119 s each on 16 vCPUs (AMD EPYC, Intel Xeon).", "RPBE single point on a slab in our DFT code, with a search for lower electronic states, 2 runs (120 to 122 atoms): 60 to 90 s each on 16 vCPUs (AMD EPYC, Intel Xeon).", "rev-vdW-DF2 force constants of an adsorbate by finite differences in our DFT code (122 atoms): 262 s on 16 vCPUs (Intel Xeon)."]}